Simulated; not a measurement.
{"formula": "PdSe2", "space_group": "Pnnm", "property": "electric field gradients and quadrupole couplings", "method": {"name": "r²SCAN", "program": "dft", "known_error": "In our tests on 74 crystals, 83 quadrupole couplings of various elements lay typically 10% from the measured ones, and within 25% four times in five, though small ones can be far off."}, "notes": ["The gradients are for atoms at rest. Vzz is the tensor's principal value of largest size."], "caution": "The crystal's structure or ground state is in some doubt; see the notes after the results.", "structure": {"cell": {"a": 5.122, "b": 6.141, "c": 3.969}, "sites": [["Pd", "2a", 0, 0, 0], ["Se", "4g", 0.1899, 0.3861, 0]], "relaxed_in": "r²SCAN", "starting_structure": "a calculated one from the Open Quantum Materials Database"}, "values": {"sites": {"Pd": {"Vzz_1e21_V_per_m2": null}, "Se": {"Vzz_1e21_V_per_m2": 31.9, "asymmetry": 0.27, "Vzz_axis": "towards a neighbouring Se"}}}, "ground_state": {"method": "r²SCAN", "program": "dft", "energy_above_hull_meV_per_atom": 51, "magnetic_order": "none"}, "notes_on_the_results": {"notes": ["In 10²¹ V/m², Vzz comes out as +3.31 (asymmetry 0.12) at Pd. That isn't given as a value, since it's what is left of large parts that cancel, on which our codes have disagreed.", "By Löwdin's projections, Se's p orbital along the axis of Vzz holds 1.11 electrons, and the two across it 1.55 each on average. These counts move charge from anions to cations, so they compare only between sites with like neighbours, and to about 0.03 electron. In our tests such counts followed large changes of a gradient, but not always those of about 10%.", "The remaining notes are on the crystal's structure and ground state.", "The crystal lies 51 meV per atom above another structure of this formula, a measured one (COD 1539273) in space group Pbca."]}, "run_times": {"this_property": ["r²SCAN single point with electric field gradients (6 atoms, 3,120 k-points): 15 s on 16 vCPUs (AMD EPYC).", "r²SCAN single point with electric field gradients (6 atoms, 1,512 k-points): 35 s on 4 vCPUs (Intel Xeon).", "r²SCAN single point (6 atoms, 672 k-points): 26 s on 4 vCPUs (AMD EPYC).", "Together these used 8.1 vCPU-minutes."]}}